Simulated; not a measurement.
{"material": "amorphous Ta₀.₆Ti₀.₄O₂.₃ on 4H-SiC", "family": "amorphous insulators on GaN and silicon carbide", "design": {"channel": "4H-SiC", "host": "Ta", "guest": "Ti", "share": 0.4, "nitrogen": 0}, "what": "one cell of amorphous Ta₀.₆Ti₀.₄O₂.₃", "formula": "Ta18Ti12O69", "method": "Quenched from the melt with the learned potential PET-MAD, which also gave the vibrations, and relaxed with its cell in r²SCAN (our DFT code). The gap with vibrations is from one snapshot, so its difference from the gap at rest is noisy. A gap is at Γ. It passes over one filled level for every 20 anions, and up to as many empty ones that are spread over fewer than ten atoms. The optical permittivity is from r²SCAN in VASP.", "check_against_measurements": {"summary": "Barriers for holes were compared with 18 photoemission values from three groups, mostly of simple oxides on GaN. A change of insulator within one group's values was 0.63 eV off, against 1.03 eV for predicting no change, but among the metal oxides alone it was hardly better than predicting no change. Barriers for electrons failed the same check (1.6 eV off, no better than no change), and oxynitrides, the interface's own dipole and the other properties are unchecked.", "properties": {"barrier for holes": {"bar": "missed, with an error in a change of 0.63 eV, where 0.5 was allowed and predicting no change gives 1.03", "least_change_taken_as_resolved": "0.65 eV"}}, "failed": {"barrier for electrons": "an error in a change of 1.63 eV, against a bar of 0.50 and 1.60 for predicting no change"}}, "caveats": ["The hybrid's gaps of these glasses can miss those of real films by about 2 eV either way. Silica's is 9.9 eV against a measured 8.9 (Afanas'ev and Stesmans, 2000), and MgO's barriers on GaN are 2.3 eV for holes and 0.1 for electrons, against a measured 1.2 and 2.8 (Supardan and colleagues, 2019)."], "caution": "Some of these results are doubtful; see the notes after them.", "quench_ps": 14.7, "partly_crystallised": false, "density_g_cm3": 5.703, "optical_permittivity_zz": 4.282, "gap_ev": {"r2scan": 3.619, "hse06": 4.776, "dielectric_dependent_pbe0": 5.385, "dielectric_dependent_pbe0_with_vibrations": 5.084}, "cations": {"Ta": {"anions_around": 5.833, "median_bond_angstrom": 1.975}, "Ti": {"anions_around": 5.25, "median_bond_angstrom": 1.905}}, "largest_force_left_ev_angstrom": 0.026, "structure_from_learned_potential": {"lattice_angstrom": [[11.282, 0.0, 0.0], [0.0, 11.282, 0.0], [0.0, 0.0, 11.282]], "sites_fractional": [["Ta", 0.2481, 0.4007, 0.2724], ["O", 0.2993, 0.7114, 0.1887], ["O", 0.0774, 0.3291, 0.836], ["O", 0.4099, 0.9074, 0.0715], ["Ta", 0.2405, 0.1736, 0.4746], ["Ti", 0.6606, 0.1296, 0.9978], ["Ti", 0.8004, 0.8831, 0.6115], ["Ta", 0.2242, 0.727, 0.8056], ["O", 0.9585, 0.9807, 0.9218], ["O", 0.1782, 0.8599, 0.6889], ["O", 0.0867, 0.7775, 0.0751], ["Ti", 0.8973, 0.2239, 0.4813], ["O", 0.0651, 0.7695, 0.8499], ["O", 0.8522, 0.7684, 0.9468], ["O", 0.3214, 0.4485, 0.0635], ["Ti", 0.6996, 0.4135, 0.4322], ["Ti", 0.3826, 0.5972, 0.0679], ["O", 0.2894, 0.6909, 0.9615], ["Ta", 0.0246, 0.4828, 0.7908], ["O", 0.9214, 0.377, 0.4253], ["O", 0.2072, 0.9657, 0.1775], ["O", 0.9012, 0.2136, 0.6697], ["O", 0.0521, 0.1087, 0.1071], ["O", 0.7278, 0.7636, 0.2845], ["O", 0.2224, 0.3422, 0.4233], ["Ta", 0.6224, 0.4959, 0.9164], ["O", 0.3504, 0.5515, 0.3587], ["O", 0.3237, 0.1732, 0.0554], ["Ti", 0.775, 0.5968, 0.687], ["Ta", 0.0725, 0.2279, 0.6989], ["Ta", 0.9181, 0.0241, 0.0753], ["O", 0.0657, 0.1837, 0.5178], ["O", 0.4167, 0.3616, 0.2485], ["O", 0.9073, 0.9079, 0.1921], ["Ta", 0.3204, 0.8756, 0.5855], ["Ta", 0.5726, 0.0863, 0.5303], ["O", 0.5546, 0.3465, 0.987], ["Ta", 0.4202, 0.9594, 0.9164], ["O", 0.4081, 0.1815, 0.5336], ["O", 0.3729, 0.2988, 0.8441], ["Ta", 0.9689, 0.5206, 0.51], ["O", 0.5163, 0.0983, 0.9215], ["O", 0.7205, 0.5137, 0.0477], ["O", 0.4819, 0.5742, 0.9375], ["O", 0.7339, 0.267, 0.5409], ["O", 0.7349, 0.2095, 0.8615], ["Ti", 0.4905, 0.4873, 0.318], ["O", 0.602, 0.1071, 0.3723], ["O", 0.5942, 0.1557, 0.1385], ["O", 0.6341, 0.4198, 0.7595], ["O", 0.5473, 0.4154, 0.4603], ["O", 0.7198, 0.9732, 0.9943], ["Ti", 0.3995, 0.3099, 0.0047], ["O", 0.7319, 0.8828, 0.7635], ["O", 0.7066, 0.3191, 0.2944], ["Ti", 0.0458, 0.9267, 0.7898], ["Ta", 0.2022, 0.6691, 0.351], ["O", 0.1023, 0.0847, 0.7674], ["O", 0.3628, 0.7588, 0.7075], ["O", 0.715, 0.0172, 0.5722], ["O", 0.0432, 0.4046, 0.628], ["O", 0.0746, 0.7662, 0.3182], ["O", 0.5251, 0.8476, 0.8682], ["O", 0.8752, 0.656, 0.1583], ["O", 0.9425, 0.9191, 0.6738], ["O", 0.172, 0.5733, 0.7663], ["Ti", 0.9653, 0.6876, 0.0214], ["O", 0.2424, 0.2453, 0.6525], ["Ta", 0.6975, 0.8232, 0.9121], ["Ta", 0.7475, 0.2951, 0.7238], ["O", 0.9439, 0.6032, 0.6714], ["Ta", 0.3981, 0.1945, 0.7169], ["O", 0.9033, 0.6312, 0.4053], ["Ta", 0.8937, 0.7845, 0.319], ["O", 0.853, 0.4219, 0.7794], ["O", 0.8084, 0.1482, 0.108], ["O", 0.3634, 0.0405, 0.7557], ["Ti", 0.7092, 0.1707, 0.2581], ["O", 0.5673, 0.1902, 0.6818], ["O", 0.995, 0.549, 0.9415], ["Ti", 0.2066, 0.135, 0.1613], ["O", 0.1619, 0.2939, 0.1849], ["O", 0.1213, 0.5863, 0.4765], ["O", 0.8506, 0.1393, 0.3615], ["O", 0.475, 0.951, 0.5516], ["O", 0.8702, 0.8718, 0.4516], ["O", 0.6394, 0.7406, 0.0578], ["O", 0.6936, 0.6371, 0.8308], ["Ta", 0.6969, 0.6381, 0.1747], ["O", 0.2639, 0.1355, 0.3179], ["O", 0.1526, 0.5362, 0.2495], ["Ta", 0.2441, 0.8384, 0.0862], ["O", 0.7465, 0.7244, 0.6049], ["O", 0.511, 0.5858, 0.1737], ["O", 0.2391, 0.0131, 0.5285], ["O", 0.2929, 0.7755, 0.4586], ["O", 0.6651, 0.5372, 0.318], ["O", 0.2508, 0.9022, 0.9141], ["O", 0.7793, 0.4944, 0.5585]]}, "structure_after_r2scan": {"lattice_angstrom": [[11.214, -0.236, 0.019], [-0.236, 11.429, 0.056], [0.019, 0.056, 11.217]], "sites_fractional": [["Ta", 0.2428, 0.403, 0.2685], ["O", 0.301, 0.7138, 0.1905], ["O", 0.0757, 0.3316, 0.8406], ["O", 0.4164, 0.9055, 0.0658], ["Ta", 0.2397, 0.1757, 0.4772], ["Ti", 0.6678, 0.1213, 0.9984], ["Ti", 0.8012, 0.8834, 0.6038], ["Ta", 0.2197, 0.732, 0.8067], ["O", 0.9611, 0.9726, 0.9213], ["O", 0.1748, 0.8619, 0.6874], ["O", 0.089, 0.777, 0.0763], ["Ti", 0.897, 0.223, 0.4832], ["O", 0.0602, 0.7707, 0.849], ["O", 0.85, 0.7635, 0.9476], ["O", 0.3111, 0.4578, 0.0685], ["Ti", 0.7, 0.41, 0.4278], ["Ti", 0.3827, 0.6021, 0.0649], ["O", 0.2897, 0.6949, 0.9619], ["Ta", 0.0206, 0.4816, 0.7962], ["O", 0.9203, 0.3761, 0.4303], ["O", 0.2158, 0.9674, 0.1766], ["O", 0.8969, 0.2182, 0.6721], ["O", 0.0559, 0.1023, 0.1032], ["O", 0.7281, 0.7569, 0.2863], ["O", 0.2195, 0.3404, 0.4199], ["Ta", 0.6181, 0.4958, 0.9161], ["O", 0.3506, 0.5516, 0.3612], ["O", 0.3294, 0.1774, 0.0573], ["Ti", 0.7719, 0.5974, 0.683], ["Ta", 0.0712, 0.2327, 0.7024], ["Ta", 0.918, 0.0164, 0.0743], ["O", 0.0638, 0.185, 0.5225], ["O", 0.4128, 0.366, 0.2458], ["O", 0.9112, 0.9023, 0.1924], ["Ta", 0.3186, 0.8815, 0.5812], ["Ta", 0.5794, 0.0966, 0.5316], ["O", 0.5457, 0.3528, 0.9967], ["Ta", 0.4251, 0.9535, 0.9077], ["O", 0.4096, 0.1862, 0.5357], ["O", 0.3731, 0.3006, 0.8458], ["Ta", 0.9712, 0.5195, 0.5146], ["O", 0.5245, 0.0892, 0.9193], ["O", 0.7197, 0.5172, 0.0454], ["O", 0.4773, 0.5722, 0.933], ["O", 0.7267, 0.2574, 0.5391], ["O", 0.7354, 0.2116, 0.8657], ["Ti", 0.4884, 0.4868, 0.3209], ["O", 0.6024, 0.1115, 0.3709], ["O", 0.5996, 0.1545, 0.1358], ["O", 0.6304, 0.415, 0.7647], ["O", 0.5462, 0.4053, 0.4574], ["O", 0.7286, 0.9675, 0.9932], ["Ti", 0.3895, 0.3207, 0.0085], ["O", 0.7364, 0.8753, 0.7583], ["O", 0.7173, 0.3191, 0.2903], ["Ti", 0.0465, 0.9287, 0.7863], ["Ta", 0.206, 0.6686, 0.3484], ["O", 0.0979, 0.0903, 0.7698], ["O", 0.3602, 0.7717, 0.7084], ["O", 0.7141, 0.0146, 0.5689], ["O", 0.0448, 0.4071, 0.6321], ["O", 0.0785, 0.7616, 0.3174], ["O", 0.5285, 0.8436, 0.8633], ["O", 0.8754, 0.6564, 0.1604], ["O", 0.9432, 0.9255, 0.6678], ["O", 0.1686, 0.5786, 0.7681], ["Ti", 0.9658, 0.6878, 0.02], ["O", 0.2424, 0.2485, 0.6538], ["Ta", 0.6988, 0.8201, 0.9091], ["Ta", 0.7429, 0.2942, 0.7245], ["O", 0.943, 0.6005, 0.6724], ["Ta", 0.3977, 0.1991, 0.7184], ["O", 0.9034, 0.6278, 0.4092], ["Ta", 0.8977, 0.7766, 0.3189], ["O", 0.8511, 0.4202, 0.7837], ["O", 0.8146, 0.1409, 0.1091], ["O", 0.3605, 0.0464, 0.7583], ["Ti", 0.7147, 0.1719, 0.2563], ["O", 0.5702, 0.1932, 0.6876], ["O", 0.9948, 0.5495, 0.9461], ["Ti", 0.2088, 0.1342, 0.1616], ["O", 0.162, 0.2914, 0.1803], ["O", 0.1234, 0.5866, 0.4787], ["O", 0.8524, 0.1391, 0.3617], ["O", 0.4729, 0.9625, 0.5539], ["O", 0.8748, 0.8682, 0.4479], ["O", 0.6359, 0.7389, 0.0564], ["O", 0.6916, 0.6356, 0.8266], ["Ta", 0.6943, 0.6379, 0.1729], ["O", 0.2594, 0.1376, 0.3198], ["O", 0.1482, 0.5347, 0.2522], ["Ta", 0.248, 0.8408, 0.0878], ["O", 0.7485, 0.7213, 0.598], ["O", 0.5095, 0.5867, 0.1757], ["O", 0.2361, 0.0161, 0.5286], ["O", 0.2949, 0.78, 0.4553], ["O", 0.6652, 0.5318, 0.3166], ["O", 0.2499, 0.9016, 0.9145], ["O", 0.7743, 0.4851, 0.563]]}, "notes_on_the_results": {"known_limit": "Against 12 measured cases on GaN and SiC, ten of this method's conduction edges were within about 0.8 eV, as often high as low. MgO's was about 3 eV too low, and that of an oxide of Al and Ti 1.5 eV too high. So a change in the barrier for electrons between insulators was no better than predicting none. "}, "run_times": ["r²SCAN and HSE06 on the channel's crystal in our DFT code (8 atoms): 8 s on 16 vCPUs (Intel Xeon).", "melt, quench and vibrations of the glass with PET-MAD, 6 runs (99 atoms): 1,526 to 2,087 s each on 4 vCPUs (AMD EPYC).", "r²SCAN relaxation of the glass in our DFT code, 6 runs (99 atoms): 142 to 1,364 s each on 16 vCPUs (AMD EPYC, Intel Xeon).", "levels of the glass in our DFT code, once with HSE06 and twice with dielectric-dependent PBE0, 6 runs (99 atoms): 264 to 452 s each on 16 vCPUs (AMD EPYC, Intel Xeon).", "melt and quench of the insulator on the channel with PET-MAD, 10 runs (279 atoms): 849 to 2,182 s each on 16 vCPUs (AMD EPYC, Intel Xeon).", "r²SCAN relaxation of the stack in our DFT code, 10 runs (375 atoms): 175 to 497 s each on 16 vCPUs (AMD EPYC, Intel Xeon)."]}